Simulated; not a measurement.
{"formula": "K2NiCl4", "space_group": "I4/mmm", "property": "relaxed structure and formation energy", "method": {"name": "r²SCAN+U+rVV10 (U = 2.4 eV on Ni)", "program": "dft", "known_error": "On oxides and halides with a U in our tests, it missed measured formation enthalpies by 0.03 eV per atom and volumes by 2% on average. Its competing phases and elements may have used any of our builds. Put on one zero, their energies agreed within 0.13 meV per atom in nine of ten, but about one magnetic run in fifty ended in another state."}, "notes": ["A learned potential took the relaxation's first steps, and DFT finished it. No distortion of lower symmetry was looked for, except any that an order of spins or orbitals brings, so the crystal may be unstable against one.", "The hull is built from a list of measured and predicted phases of these elements, in the same method. Most of those were relaxed by a learned potential and then loosely by DFT, which in a few left the potential's cell as it was.", "The energies of the metals with a U, and of O₂, F₂ and Cl₂, each have a shift that is fitted to measured formation enthalpies.", "A label such as Cl1 counts that element's sites, in the structure's order.", "The formation energy is relative to bcc K, Ni's fitted energy and Cl₂'s fitted energy.", "Its gap is called direct or indirect in the zone of the magnetic cell, which is twice as large as the crystal's primitive cell and folds its bands.", "In our tests on five chlorides and bromides, the gap in r²SCAN with a U was up to 1.5 eV too narrow.", "r²SCAN+U+rVV10 can choose the wrong magnetic order, or give one to a crystal that really has none."], "structure": {"cell": {"a": 4.786, "c": 15.283}, "sites": [["K", "4e", 0, 0, 0.3591], ["Ni", "2a", 0, 0, 0], ["Cl", "4c", 0, 0.5, 0], ["Cl", "4e", 0, 0, 0.1577]], "relaxed_in": "r²SCAN+U+rVV10 (U = 2.4 eV on Ni)", "before_relaxation": {"source": "a calculated one from the Alexandria database", "space_group": "I4/mmm", "cell": {"a": 4.84, "c": 15.278}, "sites": [["K", "4e", 0, 0, 0.361], ["Ni", "2a", 0, 0, 0], ["Cl", "4c", 0, 0.5, 0], ["Cl", "4e", 0, 0, 0.1519]]}}, "values": {"formation_energy_eV_per_atom": -1.722, "energy_above_hull_meV_per_atom": 10, "band_gap_eV": 3.09, "gap_is_direct": false, "least_direct_gap_eV": 3.21, "density_g_per_cm3": 2.64, "volume_Å3_per_atom": 25.0, "magnetic_order": "antiferromagnetic", "kind_of_order_is_decided_in_this_method": true, "net_moment_μB_per_formula_unit": 0.0, "dimensions_of_bonding": 3, "is_polar": false, "nearest_neighbours_Å": {"Ni–Cl": 2.39, "K–Cl": 3.08}, "neighbours": {"K": "9 Cl (1 at 3.08, 4 at 3.22 and 4 at 3.39 Å)", "Ni": "6 Cl (4 at 2.39 and 2 at 2.41 Å) [NiCl₆ octahedron]", "Cl1": "2 Ni at 2.39 Å (180° apart) and 4 K at 3.22 Å", "Cl2": "1 Ni at 2.41 Å and 5 K (1 at 3.08 and 4 at 3.39 Å)"}, "lowest_mixture_of_other_formulas": [{"formula": "KNiCl3", "space_group": "Pnma", "share_of_atoms": 0.714, "formation_energy_eV_per_atom": -1.532, "structure_is_by_analogy": true}, {"formula": "KCl", "space_group": "Fm-3m", "share_of_atoms": 0.286, "formation_energy_eV_per_atom": -2.232, "structure_is_from": "the Materials Project"}], "energy_above_that_mixture_meV_per_atom": 10}, "notes_on_the_results": {"notes": ["Through its 6 Cl, Ni shares corners with 4 Ni (Ni–Cl–Ni 180°). That count leaves out K.", "The KNiCl₃ in the mixture lies 2 meV per atom below a measured form, which is in space group P6_3cm (COD 2106118).", "Another structure of this formula, one built by analogy with a form of K₂CoCl₄, in space group P2_1/c, lies 57 meV per atom above the crystal.", "Occupations of the d shells' natural orbitals, out of 1 for each spin, with U = 2.4 eV on Ni: Ni, majority 1.00 × 3, 0.99 × 2 and minority 1.00 × 3, 0.18, 0.17."]}, "run_times": {"relaxation_and_ground_state": ["The learned potential PET-OMat, first guess at the structure, which DFT may not use (7 atoms): 8 s on 4 vCPUs (AMD EPYC).", "r²SCAN+U+rVV10 single point, 8 runs: from 3 s (7 atoms, 32 k-points, light settings) to 9 s (14 atoms, 32 k-points, spin-polarised, light settings) on 4 vCPUs (AMD EPYC), summing to 47 s.", "r²SCAN+U+rVV10 single point (14 atoms, 120 k-points, spin-polarised): 8 s on 16 vCPUs (AMD EPYC).", "r²SCAN+U+rVV10 relaxation (7 atoms, 75 k-points, spin-polarised, 5 steps): 8 s on 4 vCPUs (AMD EPYC).", "r²SCAN+U+rVV10 relaxation (14 atoms, 36 k-points, spin-polarised, 5 steps): 13 s on 16 vCPUs (Intel Xeon).", "r²SCAN+U+rVV10 single point with band energies, 3 runs (14 atoms, 120 k-points, spin-polarised): from 12 s (bands at 8 k-points) to 22 s (bands at 24 k-points) on 16 vCPUs, summing to 47 s.", "Together these used 22 vCPU-minutes."]}}